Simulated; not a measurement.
{"subject": "A step of wet etching: the Ga–N bond of Ga(OH)F(H₂O)–NHGa(OH)₂(H₂O), attacked in water by HCl, with 3 further water molecules", "context": "The cluster is a free molecule that stands for one site of GaN, with no lattice to hold it. A metal starts with at most four neighbours here, fewer than it has in many solids, and so may react far more easily than its film. Its levels include its uptake of water, which is taken to be fast, so they aren't like for like with a nonmetal's. It can take up only the case's own few waters, which it shares with any second metal, so it may still have too few. The etchant is met in hydrochloric acid and the SC-2 clean. Clusters and etchants are crossed systematically, so this needn't be a workable etch, and one step's rate isn't a film's etch rate.", "cluster_smiles": "[OH][Ga]([OH])(<-[OH2])[NH:2][Ga:1]([OH])(<-[OH2])[F]", "etchant_smiles": "[ClH:3]", "numbered_atoms": "1 is the centre, 2 leaves it, and 3 or an atom like it attacks. Protons on N, O, S and halogens are free to move, so the names are of the starting forms.", "total_charge": 0, "method": {"search": "A learned potential (OrbMol-v2), with a correction for the solvent that we fitted to DFT, searched at random for the complexes, intermediates and saddles, with protons passing directly or by way of the other molecules. It kept only paths on which the named etchant breaks the named bond, though a water may bind the centre too, and which leave the cluster's other bonds whole. So an attack by another of the molecules, on another bond or on a capping group may be faster. It also left out structures with a further bridge to a metal, which can be much lower. Most of that search ran on a quicker network that we taught to copy the potential, which then refined the lowest. A second search tried more of the waters on each metal, and other ways of sharing them and their protons, at the minima and saddles of the likelier paths, and a third did so again at those that then seemed to decide the barrier. DFT converged those that seemed clearly lower, and ωB97M-V chose among them. B3LYP-D4 binds each of a metal's ligands about 10 kJ/mol more weakly than ωB97M-V. That, and its liking for H₃O⁺, were then allowed for in choosing those forms, the paths and the side wells. All structures are closed shells, so no path by way of radicals, or of the solid's own electrons and holes, was searched.", "structures_and_vibrations": "B3LYP-D4 in PySCF, in a C-PCM continuum of water with SMD's radii (but at least 2 Å for metals), then converged the lowest candidates, followed each saddle downhill to both its ends by relaxations in short steps, and gave the vibrations, by differences of its forces. Its basis is def2-SVP on H to F, and def2-TZVP on heavier atoms without the main groups' f functions, with diffuse functions on N, chalcogens and halogens. Every structure, vibration and energy here is from DFT or beyond. ", "energies": "Final energies are single points by PySCF, in the def2-TZVPD basis with density fitting, in SMD's continuum of water at 25 °C, with SMD18's radii for Br and I and at least 2 Å for each metal. Elements past Kr have def2's scalar-relativistic core potentials, and there is no other relativity, no spin–orbit coupling and no counterpoise correction. The second continuum is C-PCM, with 1.2 times the van der Waals radii (1.32 Å for H, and at least 2.4 Å for metals) and no surface tensions. The values in a vacuum are on the same structures. There most ions with two or more negative charges don't bind their last electrons, which only the basis holds in. CCSD(T) is a composite estimate of its basis limit in a vacuum, with ωB97M-V's solvation energy added: Hartree–Fock in quadruple zeta, MP2's correlation extrapolated from triple and quadruple zeta (both by PySCF), and Psi4's DLPNO-CCSD(T) less its local MP2 in triple zeta, with its normal cut-offs, but for a tight one on pairs and looser ones on triples. The bases are jun-cc-pV(n+d)Z for H, B to F and Al to Cl, cc-pwCVnZ for the d block, and aug-cc-pwCVnZ less its highest diffuse shell for the heavier p block, with core potentials from Cu on. The d block's outer cores and the heavier p block's d shells are correlated, and other cores are frozen. On 14 small reactions of ours, the local approximation was 0.014 eV (0.6% of their mean size) from canonical CCSD(T) on average, and at most 0.04 eV (3%), and bound every complex a little too weakly.", "charges_and_bond_orders": "Charges, Wiberg's bond orders (both in intrinsic atomic orbitals) and frontier levels are ωB97M-V's in SMD. Atoms are numbered by their lines in that point's own structure, and angles are in degrees.", "free_energies": "A free energy adds to each method's energy the zero-point and thermal terms of a rigid rotor and harmonic oscillator, with Grimme's free-rotor entropy for soft modes, at 1 mol/L. Each state is the lowest arrangement that was found for it, with no symmetry number or entropy of conformers, so values are for one bond. Changes of conformer and of hydrogen bonds, the moves of protons away from an intermediate's centre or within the reactants' and products' complexes, and a metal's uptake of water are all taken to be fast.", "barriers_and_rates": "The barrier is the largest rise in free energy along the path, from the separate reactants, their complex, or any intermediate that is reached before that rise's top. B3LYP-D4, with estimated thermal terms, judges which minima off the path are so reached. But where such a minimum seemed deep enough to raise the barrier, and its way in lay within about 30 kJ/mol of that top, ωB97M-V at 25 °C settles it for all methods. Every method's barrier is along the path that is lowest by ωB97M-V, which needn't be its own lowest. Rates are Eyring's, with no tunnelling or recrossing. The continuum is that of pure water at 25 °C at every temperature, which is a rough stand-in for a hot or concentrated bath, and its own entropy is counted in the energy. Bringing molecules together costs a gas's entropy here, so a barrier from the separate reactants probably grows too fast with temperature, by roughly 15 kJ/mol in 100 K, and these rates give no reliable activation energy."}, "known_errors": "These calculations missed their check against measurements, in every method. On 31 measured rates of molecules in water, ωB97M-V's barriers are 13 kJ/mol (17%) off on average, which is over a hundredfold in rate. It orders 49 of 53 clearly different pairs of molecules' rates rightly, but its differences are about as far off as the measured ones are large. Against 19 etch rates of Si, Ge and their compounds, each taken as one site's barrier, it's 27 kJ/mol (30%) off, and orders only 16 of 21 clear pairs rightly, so it doesn't predict selectivities. Its 22 activation energies are 30 kJ/mol (51%) too low on average. No molecule tested an oxidation, fluoride's attack on Si, or any bond of Si or Ge but Si–O, and nothing tested HfO₂, ZrO₂, a low-k film or any III–V compound but AlN. For metals, ωB97M-V's barriers are 15 kJ/mol (29%) too low on average for eight exchanges on dissolved Al and Ga. Against nine etch rates of metals' oxides they are 44 (54%) too low, and order only 8 of 14 clear pairs rightly. In our own tests, three new searches in place of the one, with an earlier and less thorough way of following them up, moved 102 barriers by 4 kJ/mol (6%) on average, 13 of them by over 10, and by at most 26. Converging and vibrating the structures again in a triple-zeta basis on every atom moved 21 smaller cases' barriers by 1.2 kJ/mol (1.4%) on average, and by at most 4. The forces leave out the grid's response. Adding it, on a finer grid, moved 34 structures' free energies by 0.3 kJ/mol on average (0.4% of a typical barrier), and by at most 3.", "separate_reactants": {"about": "The zero of every level is the cluster alone at 1 mol/L, and the etchant together with its waters at 1 mol/L, each in the continuum. That leaves out the coming together of Cl⁻ and H₃O⁺ from a dilute bath, whose free energy is +22 kJ/mol by ωB97M-V at 1 mol/L, from three waters round each. The cluster's form has NH₂(Ga)(Ga) and OH(Ga) in place of the named form's NH(Ga)(Ga) and OH₂(Ga), since none was found that is clearly lower by ωB97M-V. Its metal has taken up no more water there, so the other levels include any that it then binds.", "cluster": {"centre": "Ga6", "centre's_charge": 1.42, "centre's_neighbours": [{"atoms": "Ga6–N5", "group": "NH₂(Ga), which leaves", "length_ang": 1.97, "bond_order": 0.52, "charge": -0.96, "hydrogen_bonds_accepted": 0}, {"atoms": "Ga6–O7", "group": "OH", "length_ang": 1.871, "bond_order": 0.59, "charge": -0.86, "hydrogen_bonds_accepted": 1, "angle_from_the_leaving_atom": 103}, {"atoms": "Ga6–O8", "group": "OH", "length_ang": 1.834, "bond_order": 0.71, "charge": -0.94, "hydrogen_bonds_accepted": 0, "angle_from_the_leaving_atom": 114}, {"atoms": "Ga6–F9", "group": "F", "length_ang": 1.825, "bond_order": 0.57, "charge": -0.64, "hydrogen_bonds_accepted": 0, "angle_from_the_leaving_atom": 108}], "highest_filled_eV": -10.938, "lowest_empty_eV": 0.304, "imaginary_modes_counted_as_real_per_cm": ["13i"]}, "etchant_with_its_waters": {"molecules": "Cl⁻ + H₃O⁺ + 2 H₂O", "highest_filled_eV": -9.665}}, "mechanism": "binding first: the metal takes a new group, beside its waters or in place of one, and the bond breaks afterwards", "lowest_path_found": [{"point": "the reactants' complex", "molecules": "Ga₂H₁₃NO₇F⁺ + Cl⁻ + H₂O", "free_energy_at_25_C_kJ_per_mol": {"ωB97M-V": -40.0, "PBE0-D3(BJ)": -26.1, "r²SCAN-D4": -40.7, "LC-ωPBE-D3(BJ)": -27.3, "ωB97M-V in C-PCM": -58.1}, "energy_without_thermal_terms_by_ωB97M-V_kJ_per_mol": -118.0, "centre": "Ga6", "centre's_charge": 1.33, "centre's_neighbours": [{"atoms": "Ga6–N5", "group": "NH₂(Ga), which leaves", "length_ang": 2.002, "bond_order": 0.51, "charge": -0.95, "hydrogen_bonds_accepted": 0}, {"atoms": "Ga6–O4", "group": "OH₂", "length_ang": 2.059, "bond_order": 0.38, "charge": -0.69, "hydrogen_bonds_accepted": 0, "angle_from_the_leaving_atom": 176}, {"atoms": "Ga6–O7", "group": "OH₂", "length_ang": 2.038, "bond_order": 0.38, "charge": -0.71, "hydrogen_bonds_accepted": 0, "angle_from_the_leaving_atom": 94}, {"atoms": "Ga6–O8", "group": "OH₂", "length_ang": 2.025, "bond_order": 0.39, "charge": -0.7, "hydrogen_bonds_accepted": 0, "angle_from_the_leaving_atom": 93}, {"atoms": "Ga6–F9", "group": "F", "length_ang": 1.889, "bond_order": 0.48, "charge": -0.63, "hydrogen_bonds_accepted": 1, "angle_from_the_leaving_atom": 95}, {"atoms": "Ga6–O13", "group": "OH₂", "length_ang": 2.087, "bond_order": 0.34, "charge": -0.69, "hydrogen_bonds_accepted": 0, "angle_from_the_leaving_atom": 92}]}, {"point": "saddle 1", "what": "Between the two ends of its descents, Ga6–Cl10 forms.", "unstable_mode_per_cm": "51i", "that_mode_mostly_changes": ["Ga6–Cl10"], "free_energy_at_25_C_kJ_per_mol": {"ωB97M-V": -12.1, "PBE0-D3(BJ)": -11.5, "r²SCAN-D4": -11.2, "LC-ωPBE-D3(BJ)": -6.1, "ωB97M-V in C-PCM": -11.3}, "energy_without_thermal_terms_by_ωB97M-V_kJ_per_mol": -88.0, "centre": "Ga6", "centre's_charge": 1.35, "centre's_neighbours": [{"atoms": "Ga6–N5", "group": "NH₂(Ga), which leaves", "length_ang": 1.95, "bond_order": 0.55, "charge": -0.96, "hydrogen_bonds_accepted": 0}, {"atoms": "Ga6–O7", "group": "OH", "length_ang": 1.825, "bond_order": 0.73, "charge": -0.92, "hydrogen_bonds_accepted": 0, "angle_from_the_leaving_atom": 120}, {"atoms": "Ga6–O8", "group": "OH₂", "length_ang": 1.942, "bond_order": 0.44, "charge": -0.69, "hydrogen_bonds_accepted": 0, "angle_from_the_leaving_atom": 114}, {"atoms": "Ga6–F9", "group": "F", "length_ang": 1.842, "bond_order": 0.53, "charge": -0.61, "hydrogen_bonds_accepted": 1, "angle_from_the_leaving_atom": 105}, {"atoms": "Ga6–Cl10", "group": "Cl", "length_ang": 3.023, "bond_order": 0.21, "charge": -0.7, "hydrogen_bonds_accepted": 1, "angle_from_the_leaving_atom": 81}]}, {"point": "intermediate 1", "what": "an intermediate with the bond whole, and a new group other than water on the metal", "molecules": "Ga₂H₇NO₄ClF + 4 H₂O", "free_energy_at_25_C_kJ_per_mol": {"ωB97M-V": -44.7, "PBE0-D3(BJ)": -48.3, "r²SCAN-D4": -44.3, "LC-ωPBE-D3(BJ)": -44.0, "ωB97M-V in C-PCM": -44.5}, "energy_without_thermal_terms_by_ωB97M-V_kJ_per_mol": -116.2, "centre": "Ga6", "centre's_charge": 1.26, "centre's_neighbours": [{"atoms": "Ga6–N5", "group": "NH₂(Ga), which leaves", "length_ang": 1.952, "bond_order": 0.55, "charge": -0.95, "hydrogen_bonds_accepted": 0}, {"atoms": "Ga6–O7", "group": "OH", "length_ang": 1.843, "bond_order": 0.64, "charge": -0.85, "hydrogen_bonds_accepted": 2, "angle_from_the_leaving_atom": 110}, {"atoms": "Ga6–F9", "group": "F", "length_ang": 1.836, "bond_order": 0.54, "charge": -0.6, "hydrogen_bonds_accepted": 1, "angle_from_the_leaving_atom": 107}, {"atoms": "Ga6–Cl10", "group": "Cl", "length_ang": 2.211, "bond_order": 0.85, "charge": -0.42, "hydrogen_bonds_accepted": 0, "angle_from_the_leaving_atom": 110}]}, {"point": "saddle 2", "what": "Between the two ends of its descents, Ga6–N5 breaks.", "unstable_mode_per_cm": "63i", "that_mode_mostly_changes": ["N5–Ga6"], "free_energy_at_25_C_kJ_per_mol": {"ωB97M-V": 10.6, "PBE0-D3(BJ)": 12.0, "r²SCAN-D4": 10.8, "LC-ωPBE-D3(BJ)": 18.0, "ωB97M-V in C-PCM": -11.4}, "energy_without_thermal_terms_by_ωB97M-V_kJ_per_mol": -54.1, "centre": "Ga6", "centre's_charge": 1.24, "centre's_neighbours": [{"atoms": "Ga6–N5", "group": "NH₂(Ga), which leaves", "length_ang": 3.198, "bond_order": 0.08, "charge": -0.99, "hydrogen_bonds_accepted": 0}, {"atoms": "Ga6–O7", "group": "OH", "length_ang": 1.859, "bond_order": 0.61, "charge": -0.86, "hydrogen_bonds_accepted": 1, "angle_from_the_leaving_atom": 73}, {"atoms": "Ga6–O8", "group": "OH", "length_ang": 1.858, "bond_order": 0.61, "charge": -0.86, "hydrogen_bonds_accepted": 1, "angle_from_the_leaving_atom": 75}, {"atoms": "Ga6–F9", "group": "F", "length_ang": 1.823, "bond_order": 0.56, "charge": -0.64, "hydrogen_bonds_accepted": 0, "angle_from_the_leaving_atom": 76}, {"atoms": "Ga6–Cl10", "group": "Cl", "length_ang": 2.25, "bond_order": 0.78, "charge": -0.47, "hydrogen_bonds_accepted": 0, "angle_from_the_leaving_atom": 179}]}, {"point": "the products' complex", "molecules": "GaH₇NO₃⁺ + GaH₂O₂ClF⁻ + 3 H₂O", "free_energy_at_25_C_kJ_per_mol": {"ωB97M-V": -57.8, "PBE0-D3(BJ)": -59.9, "r²SCAN-D4": -60.6, "LC-ωPBE-D3(BJ)": -55.8, "ωB97M-V in C-PCM": -66.7}, "energy_without_thermal_terms_by_ωB97M-V_kJ_per_mol": -130.5, "centre": "Ga6", "centre's_charge": 1.26, "centre's_neighbours": [{"atoms": "Ga6–N5", "group": "NH₃(Ga), which leaves", "length_ang": 4.894, "bond_order": 0, "charge": -0.79, "hydrogen_bonds_accepted": 0}, {"atoms": "Ga6–O7", "group": "OH", "length_ang": 1.848, "bond_order": 0.62, "charge": -0.85, "hydrogen_bonds_accepted": 2}, {"atoms": "Ga6–O8", "group": "OH", "length_ang": 1.85, "bond_order": 0.63, "charge": -0.86, "hydrogen_bonds_accepted": 1}, {"atoms": "Ga6–F9", "group": "F", "length_ang": 1.842, "bond_order": 0.53, "charge": -0.61, "hydrogen_bonds_accepted": 1}, {"atoms": "Ga6–Cl10", "group": "Cl", "length_ang": 2.212, "bond_order": 0.84, "charge": -0.43, "hydrogen_bonds_accepted": 0}]}], "barrier": {"at_25_C_kJ_per_mol": {"ωB97M-V": 55.3, "PBE0-D3(BJ)": 60.3, "r²SCAN-D4": 55.1, "LC-ωPBE-D3(BJ)": 62.0, "ωB97M-V in C-PCM": 46.9}, "range_over_the_methods_kJ_per_mol": 15.1, "that_range_as_percent_of_ωB97M-V's_barrier": 27, "by_ωB97M-V_it_runs": "from intermediate 1 to saddle 2", "its_parts_by_ωB97M-V_kJ_per_mol": {"energy_in_a_vacuum": 49.8, "the_continuum": 12.3, "zero_point_energy": -7.4, "thermal_enthalpy": -1.0, "minus_T_times_entropy": 1.5}, "the_same_rise_by_the_structures'_B3LYP-D4_kJ_per_mol": 63.0}, "rates": [{"celsius": 25, "barrier_by_ωB97M-V_kJ_per_mol": 55.3, "log10_of_the_rate_per_second_with_1_mol_per_L_of_etchant_with_its_parts_together": {"ωB97M-V": 3.1, "PBE0-D3(BJ)": 2.2, "r²SCAN-D4": 3.1, "LC-ωPBE-D3(BJ)": 1.9, "ωB97M-V in C-PCM": 4.6}}, {"celsius": 80, "barrier_by_ωB97M-V_kJ_per_mol": 55.3, "log10_of_the_rate_per_second_with_1_mol_per_L_of_etchant_with_its_parts_together": {"ωB97M-V": 4.7, "PBE0-D3(BJ)": 3.9, "r²SCAN-D4": 4.7, "LC-ωPBE-D3(BJ)": 3.7, "ωB97M-V in C-PCM": 5.9}}], "net_reaction": {"about": "That bond's reaction with the neutral reagent, between separate molecules in the continuum with no explicit water, each at 1 mol/L but for water, which is pure. The form of [OH][Ga]([OH])(<-[OH2])[NH][Ga]([OH])(<-[OH2])[F] that is used has NH₂(Ga)(Ga) and OH(Ga) in place of the named form's NH(Ga)(Ga) and OH₂(Ga), since none was found that is clearly lower by ωB97M-V. The form of [NH2][Ga]([OH])([OH])<-[OH2] that is used has NH₃(Ga) and OH(Ga) in place of the named form's NH₂(Ga) and OH₂(Ga), since none was found that is clearly lower by ωB97M-V. Against eight measured equilibria, ωB97M-V's net reactions are 28 kJ/mol (109%) too favourable for the four in which HF replaces a borate's OH, and 6 (47%) off on average for the rest.", "smiles": "Cl + [OH][Ga]([OH])(<-[OH2])[NH][Ga]([OH])(<-[OH2])[F] >> [NH2][Ga]([OH])([OH])<-[OH2] + [OH][Ga](<-[OH2])([F])[Cl]", "free_energy_at_25_C_kJ_per_mol": {"ωB97M-V": -65.8, "PBE0-D3(BJ)": -62.8, "r²SCAN-D4": -63.0, "LC-ωPBE-D3(BJ)": -60.7, "CCSD(T)": -66.2, "ωB97M-V in C-PCM": -57.4}, "energy_without_thermal_terms_by_ωB97M-V_kJ_per_mol": -58.0}, "starts_in_the_search": 11866, "series": ["M(OH)F(H₂O)–NHM(OH)₂(H₂O), in which what changes is the element M", "Ga(OH)F(H₂O)–NHGa(OH)₂(H₂O) with each etchant"], "structures_ang": {"the separate cluster": ["O -1.006 2.679 -1.173", "Ga -0.917 1.040 -0.368", "O -2.308 0.341 0.593", "O -0.546 -0.262 -1.807", "N 0.690 0.874 0.736", "Ga 1.418 -0.942 0.970", "O 1.210 -1.701 -0.728", "O 0.675 -1.863 2.370", "F 3.200 -0.784 1.328", "H -1.899 2.882 -1.491", "H -3.154 0.422 0.128", "H -0.225 0.135 -2.634", "H 0.174 -0.942 -1.479", "H 1.424 1.472 0.338", "H 1.056 -2.658 -0.704", "H 0.492 1.266 1.664", "H -0.283 -1.960 2.257"], "the reactants' complex": ["O -2.663 -0.353 -1.800", "Ga -2.866 0.131 0.000", "O -4.438 0.964 0.462", "O 2.240 -0.849 -0.487", "N -1.209 1.164 0.236", "Ga 0.522 0.233 -0.144", "O -0.079 -1.531 0.681", "O -0.108 -0.386 -1.965", "F 1.373 1.765 -0.850", "Cl 2.465 -1.986 2.431", "O 3.866 1.043 -1.433", "O -2.630 -1.413 1.031", "O 1.282 0.728 1.737", "H -3.180 -1.131 -2.058", "H -4.565 1.792 -0.027", "H 0.257 -1.247 -2.225", "H 2.990 -0.268 -0.799", "H -1.169 1.516 1.197", "H -1.055 -1.577 0.965", "H 1.757 -0.044 2.150", "H -1.243 2.001 -0.355", "H 1.930 1.452 1.690", "H 3.052 1.572 -1.271", "H -2.973 -1.319 1.932", "H -1.130 -0.463 -2.014", "H 0.501 -1.877 1.397", "H 4.526 1.390 -0.813", "H 2.547 -1.308 0.332"], "saddle 1": ["O -1.279 -0.580 1.267", "Ga -0.051 0.854 1.668", "O -0.855 2.442 1.200", "O 0.277 0.526 3.441", "N 1.552 0.635 0.552", "Ga 1.528 0.264 -1.362", "O 3.098 0.067 -2.271", "O 0.157 -0.992 -1.921", "F 0.805 1.779 -2.117", "Cl 2.297 -2.482 -0.358", "O -2.196 -0.243 -1.185", "O -0.151 -2.890 1.514", "O -1.742 2.336 -1.346", "H -1.719 -0.512 0.370", "H -1.493 2.737 1.867", "H -0.806 -0.760 -1.679", "H 0.895 1.169 3.820", "H 2.104 -0.121 0.974", "H 3.529 -0.754 -1.987", "H 0.387 -1.859 -1.523", "H 2.111 1.488 0.677", "H -1.504 2.451 -0.388", "H -2.161 0.758 -1.310", "H -0.877 -1.512 1.348", "H 0.649 -2.840 0.935", "H -0.674 -3.628 1.163", "H -3.018 -0.572 -1.578", "H -0.862 2.239 -1.770"], "intermediate 1": ["O 1.092 2.150 -1.291", "Ga 0.619 0.377 -1.246", "O 1.650 -0.477 0.136", "O 0.830 -0.660 -2.754", "N -1.290 0.279 -0.800", "Ga -1.921 0.096 1.038", "O -1.053 1.309 2.121", "O 0.646 -2.825 0.508", "F -1.525 -1.615 1.574", "Cl -4.122 0.282 1.118", "O -0.376 3.551 0.582", "O 0.126 -3.202 -2.146", "O 1.566 0.843 2.360", "H 2.051 2.285 -1.255", "H 1.323 -1.427 0.325", "H 1.730 -0.619 -3.112", "H -1.690 -0.500 -1.337", "H -1.728 1.124 -1.187", "H -1.516 1.474 2.957", "H 0.403 -3.049 -0.427", "H -0.190 -2.520 0.922", "H 0.366 -2.281 -2.435", "H -0.657 2.820 1.174", "H 0.596 1.071 2.345", "H 0.182 3.098 -0.092", "H -0.810 -3.305 -2.375", "H 1.668 0.032 1.017", "H 2.031 1.690 2.280"], "saddle 2": ["O 0.370 -0.609 1.262", "Ga 1.212 0.740 0.149", "O 1.104 2.324 1.083", "O -0.054 0.984 -1.292", "N 2.637 -0.171 -0.617", "Ga 0.995 -2.550 -1.986", "O 0.473 -0.978 -2.830", "O 0.631 -2.699 -0.169", "F 2.739 -2.938 -2.343", "Cl -0.151 -4.208 -2.986", "O -2.577 0.905 -0.589", "O -0.959 2.566 2.788", "O -2.023 0.252 1.998", "H 0.383 -1.493 0.742", "H 1.946 2.558 1.503", "H -0.195 -1.148 -3.511", "H -1.030 0.992 -1.032", "H 3.146 0.354 -1.329", "H 0.083 0.214 -1.959", "H -0.563 -0.401 1.562", "H 0.014 -3.425 0.009", "H 3.321 -0.524 0.053", "H -3.019 1.767 -0.616", "H -2.524 0.667 0.370", "H -1.462 3.353 2.529", "H -0.184 2.530 2.163", "H -1.735 1.124 2.389", "H -2.579 -0.187 2.660"], "the products' complex": ["O 2.273 1.983 -1.742", "Ga 1.446 0.915 -0.511", "O 0.089 1.840 0.292", "O 0.758 -0.658 -1.405", "N 2.685 0.070 0.782", "Ga -2.030 -1.204 1.083", "O -1.192 0.131 2.048", "O -0.680 -2.071 0.163", "F -3.188 -0.427 -0.120", "Cl -3.250 -2.574 2.319", "O -0.841 0.174 -3.298", "O 1.164 -0.724 3.069", "O -2.051 1.708 -1.434", "H 3.000 1.528 -2.192", "H -0.358 1.286 0.975", "H 0.179 -1.248 -0.795", "H 3.402 0.730 1.101", "H 2.175 -0.273 1.626", "H -1.781 0.570 2.680", "H -0.975 -2.893 -0.257", "H 3.175 -0.728 0.365", "H 1.094 -1.685 3.168", "H -1.329 0.811 -2.706", "H 0.177 -0.394 -2.191", "H -0.382 0.725 -3.950", "H 0.270 -0.434 2.752", "H -2.556 0.996 -0.988", "H -1.275 1.848 -0.833"]}, "run_times": ["search by a learned potential (OrbMol-v2) plus a model of solvation (28 atoms): 841 s on 32 vCPUs (AMD EPYC).", "convergence of saddles, with the descents to their ends, by B3LYP-D4 in C-PCM water, in PySCF, 2 runs (28 atoms): 739 to 787 s each on 16 vCPUs (AMD EPYC, Intel Xeon).", "relaxation of the lowest candidates by B3LYP-D4 in C-PCM water, in PySCF, 4 runs (28 atoms): 442 to 644 s each on 16 vCPUs (AMD EPYC, Intel Xeon).", "search by a learned potential (OrbMol-v2) plus a model of solvation, 11 runs (11 to 28 atoms): 32 to 1,015 s each on 16 vCPUs (AMD EPYC, Intel Xeon).", "vibrations by B3LYP-D4 in C-PCM water, in PySCF, 6 runs (28 atoms): 722 to 1,044 s each on 32 vCPUs (AMD EPYC, Intel Xeon).", "def2-TZVPD single points in PySCF, in four functionals in SMD water, and in ωB97M-V also in C-PCM and a vacuum, 6 runs (28 atoms): 696 to 976 s each on 8 vCPUs (AMD EPYC, Intel Xeon).", "relaxation of the lowest candidates by B3LYP-D4 in C-PCM water, in PySCF (17 atoms): 261 s on 8 vCPUs (Intel Xeon).", "vibrations by B3LYP-D4 in C-PCM water, in PySCF (17 atoms): 430 s on 16 vCPUs (AMD EPYC).", "relaxation of the lowest candidates by B3LYP-D4 in C-PCM water, in PySCF, 4 runs (2 to 11 atoms): 16 to 324 s each on 4 vCPUs (AMD EPYC, Intel Xeon).", "vibrations by B3LYP-D4 in C-PCM water, in PySCF, 4 runs (2 to 11 atoms): 7 to 186 s each on 4 vCPUs (AMD EPYC).", "search by a learned potential (OrbMol-v2) plus a model of solvation, 2 runs (2 to 8 atoms): 9 to 156 s each on 4 vCPUs (AMD EPYC).", "def2-TZVPD single points in PySCF, in four functionals in SMD water, and in ωB97M-V also in C-PCM and a vacuum, 5 runs (2 to 17 atoms): 9 to 381 s each on 4 vCPUs (AMD EPYC)."]}